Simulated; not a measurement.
{"formula": "NaCaMgCrSi4O12", "space_group": "C2", "property": "orbital make-up of the electronic states", "method": {"name": "r²SCAN+U (U = 1 eV on Cr), with Löwdin's projections of the states", "program": "our DFT code", "known_error": "In our tests on eleven compounds of Cr to Ni, VASP's U, which acts on other orbitals than our DFT code's, gave the d states 1 to 9 points more of the valence edge, in one made the lowest empty state another band's, and moved the d states' centre up by up to 0.4 eV and the anion's p down by up to 0.6 in the five where those were compared, while another choice of orbitals often changes a share by 10 to 60% of itself."}, "notes": ["Our DFT code projects the states on free atoms' orbitals, made orthogonal by Löwdin's method, and our own script averages over energy, so counts and shares are approximate.", "A shell's centre is the mean energy of the middle 80% of its filled states, over all its element's atoms, and its marks are the means around their 10% and 90% points. Its count includes its share of the bonds, so a formally empty shell has one too.", "What a shell has below the lowest energy that is counted, as in the 2s bands of N, O and F, is left out, so its count can be short.", "Energies are from the valence-band top, and states are counted down to −12 eV. A shell may have gaps between its marks, so its centre is a mean and needn't be a level. Weight in a distant band can pull a mark far out, and the centre too.", "The U lowers the filled states of the shell that it acts on and raises the empty ones, so these figures depend on its size.", "The shares of the highest filled and the lowest empty state are means over any states that are degenerate with them. Those within 0.3 eV can differ, since a flatter band nearby can outweigh that state.", "The rest of the states lies in shells that aren't named, such as most elements' outer s, or in no orbital, as between the atoms. Most metals' empty p shells aren't projected on, so their neighbours' counts and shares take in part of that weight.", "The empty d shell of Ca is projected on for the shares, and not for the counts.", "The d shell of Ca is wide enough to take in part of the neighbours' states, so its weight in the filled states can be too high.", "The remaining notes are on the crystal's structure and ground state.", "In our tests on oxides, the gap in r²SCAN with a U missed measured ones by 0.5 eV on average, and was about as often too wide as too narrow.", "r²SCAN+U can choose the wrong magnetic order, or give one to a crystal that really has none."], "caution": "The crystal's structure or ground state is in some doubt; see the notes after the results.", "structure": {"cell": {"a": 9.661, "b": 8.807, "c": 5.269, "beta": 106.7}, "sites": [["Na", "2a", 0, 0.0006, 0], ["Ca", "2b", 0, 0.6016, 0.5], ["Mg", "2a", 0, 0.3891, 0], ["Cr", "2b", 0, 0.2054, 0.5], ["Si", "4c", 0.2093, 0.8916, 0.5144], ["Si", "4c", 0.2117, 0.7065, 0.022], ["O", "4c", 0.1142, 0.2158, 0.8787], ["O", "4c", 0.1155, 0.3814, 0.4013], ["O", "4c", 0.1383, 0.5462, 0.9343], ["O", "4c", 0.1395, 0.0556, 0.4402], ["O", "4c", 0.1446, 0.7822, 0.2498], ["O", "4c", 0.1513, 0.8115, 0.7475]], "relaxed_in": "r²SCAN+U (U = 1 eV on Cr)", "starting_structure": "a calculated one from the Materials Project"}, "values": {"filled_shells": {"Cr 3d": {"electrons_per_atom": 4.0, "centre_eV": -1.96, "lower_mark_eV": -5.2, "upper_mark_eV": -0.1}, "Si 3p": {"electrons_per_atom": 0.9, "centre_eV": -5.17, "lower_mark_eV": -7.6, "upper_mark_eV": -2.4}, "O 2p": {"electrons_per_atom": 5.2, "centre_eV": -3.37, "lower_mark_eV": -6.6, "upper_mark_eV": -1.3}}, "shares_within_0.3_eV_of_the_valence_band_top_percent": {"Cr 3d": 57, "O 2p": 38, "Si 3p": 1, "the rest": 4}, "shares_within_0.3_eV_of_the_conduction_band_bottom_percent": {"Cr 3d": 70, "O 2p": 17, "Si 3p": 2, "the rest": 11}, "shares_of_the_highest_filled_state_percent": {"Cr 3d": 53, "O 2p": 43, "Si 3p": 1, "the rest": 3}, "shares_of_the_lowest_empty_state_percent": {"Cr 3d": 71, "O 2p": 14, "Si 3p": 2, "the rest": 12}, "other_spins_edge_below_the_valence_band_top_eV": 0.82, "other_spins_edge_above_the_conduction_band_bottom_eV": 1.12, "top_and_bottom_have_opposite_spins": false}, "ground_state": {"method": "r²SCAN+U", "program": "our DFT code", "energy_above_hull_meV_per_atom": 0, "magnetic_order": "ferromagnetic", "kind_of_order_is_decided_in_this_method": false}, "notes_on_the_results": {"notes": ["The remaining notes are on the crystal's structure and ground state.", "The magnetic order is undecided, since the lowest states are too close to rank with confidence.", "The gap depends on the order: in r²SCAN+U and on the same k-points, another state, with opposed spins and no net moment, has a gap that is 0.06 eV wider."]}, "run_times": {"this_property": ["Our DFT code, r²SCAN+U single point with density of states, 2 runs (20 atoms, 80 k-points, 891-point k-mesh for the density of states, spin-polarised): 3.0 to 3.8 min each on 16 vCPUs (Intel Xeon).", "Of these, the runs added for the analysis of the shells (methods run: r²SCAN+U) used 61 vCPU-minutes.", "Of these, the runs added for the analysis of the band edges (methods run: r²SCAN+U) used 49 vCPU-minutes.", "A calculation may also rest on runs that weren't added for it."]}}